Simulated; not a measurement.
{"material": "amorphous SiO₂/largely crystalline HfO₂ with an oxide layer of Lu", "family": "dipole layers between amorphous silica and largely crystalline hafnia", "design": {"dopant": "Lu", "codopant": null, "share": 50}, "added_cations_1e14_per_cm2": {"Lu": 7.26}, "method": "Learned potentials made this structure. NEP89 quenched the two films, and PET-MAD relaxed them, and then, with every mass set to 25 u, melted the middle of the stack at 5000 K, held it at 3200 K for 4.5 ps, cooled it to 1400 K in 9 ps and then to 100 K, and relaxed it. r²SCAN at 500 eV (PAW, Γ point, dipole correction) then relaxed it for up to 12 steps, towards 0.12 eV/Å. Atoms tagged 0 stayed where the potentials put them, and those tagged 2 moved as one body. The undoped stacks' and crystalline oxides' values were calculated beforehand in the DFT code, with the same PAW files. A threshold shift is the vacuum step of a blank, which is the same stack with a layer of HfO₂, less this stack's.", "check_against_measurements": "This method missed its check: for six elements, differences between mean shifts were 0.32 V off, where 0.25 was allowed and predicting no change gives 0.44. That supports a large change's direction, and not its size. The other quantities are unchecked. No measured shift was compared for Lu.", "limits": "There is no silicon channel, gate metal or fixed charge, and the layer was put at the interface by hand. The potentials have no explicit long-range electrostatics. PET-MAD's energies favour large dipoles more than r²SCAN's do, so it probably exaggerates differences between layers. The slab's free faces can set its gap. The melt's height is fixed by an assumed volume for each oxide, which the added thickness mostly repeats.", "note": "This is one small glass. Its step scatters from glass to glass by 0.6 to 1.2 V, depending on the layer, so only the mean of many is a prediction. A state's shares are as the DFT code divides it among the atoms, and another division would give other shares.", "zero_of_the_shifts": "The blank only adds HfO₂ to HfO₂, which should shift nothing, yet its vacuum step lies 0.26 ± 0.05 V from that of the stack with no layer, for an unknown cause. So the zero of these shifts is unsure by about that much, and those from the blank were mostly more negative than the measured ones. This layer's mean shift is negative from the blank and positive from the stack with no layer, so the calculation doesn't show which way it moves a threshold.", "threshold_shift_of_all_cells_V": {"mean": -0.252, "standard_error": 0.076, "cells": 128, "mean_from_the_stack_with_no_layer": 0.013}, "r2SCAN": {"vacuum_step_hafnia_less_silica_eV": -1.424, "slab_gap_eV": 4.505, "highest_filled_state_shares": {"O": 0.95, "Si": 0.0, "Hf": 0.05, "Lu": 0.0}, "lowest_empty_state_shares": {"O": 0.4, "Si": 0.0, "Hf": 0.59, "Lu": 0.01}, "threshold_shift_V": -0.962, "largest_force_left_eV_per_angstrom": 0.084, "dopants": {"Lu": {"effective_coordination_number": 5.57, "oxygen_bond_angstrom": 2.22, "share_of_its_oxygens_on_Si": 0.42, "share_of_its_oxygens_on_Hf": 0.67}}, "Si_O_Si_bridges": 42, "oxygens_on_one_Si": 12, "O_O_bonds": 0}, "structure_from_the_learned_potentials": {"cell_angstrom": [10.5, 10.5, 29.0], "elements": "O Si Si Si O O O Si O O O Si Si O Si O Si Si Si O Si O O Si O O O Si Si O O O O O Si O O Si O O Si O O O O Si O O Si O O O O Si O Si O O O Si Si O O Si O O O O O O O O Hf O O Hf O O O O Hf O O Hf Hf O Hf O O O Hf O Hf O O O O O Hf O Hf O O O Hf O O Hf O O Hf Hf O O Hf O O O O Hf Hf O O O O Hf O Hf O O Hf O O O Hf O O O Hf O Hf O O Hf Lu Lu O O O O O O Lu O O O Lu Lu O O Lu Lu O Lu", "tags": "11100011111001000110111001011001110001011000001100101011000001110010000121212211121221122211111221212111221211112122221122111122221211222222112111111111111111111111", "positions_angstrom": [[2.964, 4.716, 12.292], [4.086, 3.659, 11.657], [6.363, 7.452, 9.308], [1.159, 3.825, 6.106], [6.919, 7.622, 6.122], [6.469, 1.469, 6.344], [10.215, 3.967, 9.948], [9.628, 4.522, 12.81], [0.972, 8.717, 13.518], [7.502, 0.275, 11.33], [0.765, 1.432, 15.801], [8.874, 3.632, 6.432], [10.361, 4.846, 8.607], [4.843, 0.448, 13.644], [3.841, 4.795, 5.91], [1.033, 4.197, 7.693], [7.846, 0.888, 7.021], [7.152, 1.126, 10.042], [4.696, 10.021, 9.998], [4.77, 3.497, 5.511], [7.781, 6.794, 11.899], [10.012, 1.245, 10.118], [1.106, 10.027, 10.99], [8.081, 8.376, 7.006], [1.217, 0.791, 8.343], [8.878, 4.202, 14.185], [1.856, 8.238, 7.524], [2.22, 4.847, 13.722], [9.43, 2.678, 10.559], [8.982, 2.022, 6.725], [10.392, 9.069, 8.976], [5.4, 3.851, 12.536], [5.486, 8.608, 10.02], [8.495, 8.165, 12.284], [2.26, 1.358, 7.24], [3.602, 4.779, 7.509], [3.718, 9.927, 8.734], [0.443, 0.016, 9.565], [2.317, 4.683, 5.318], [7.833, 2.628, 10.281], [3.688, 0.686, 12.554], [7.567, 8.204, 8.565], [1.594, 2.268, 6.092], [10.159, 4.002, 5.48], [4.715, 6.122, 5.589], [6.066, 3.047, 6.394], [2.377, 6.222, 14.579], [5.541, 0.911, 9.843], [0.318, 7.854, 7.999], [0.245, 6.421, 8.773], [3.522, 2.143, 11.891], [8.157, 9.908, 6.465], [3.409, 0.714, 16.19], [4.162, 3.597, 8.452], [9.734, 3.006, 12.17], [6.83, 7.262, 14.561], [7.372, 3.883, 5.87], [3.384, 2.216, 8.053], [7.768, 0.681, 8.606], [3.17, 9.232, 7.357], [5.41, 7.195, 6.598], [4.115, 3.921, 10.038], [7.0, 6.563, 10.489], [0.891, 10.049, 12.601], [5.585, 6.609, 8.113], [2.811, 0.039, 6.464], [3.876, 10.095, 11.378], [9.612, 7.793, 6.879], [8.996, 4.578, 7.754], [4.389, 8.449, 6.666], [5.712, 3.369, 7.966], [5.604, 6.483, 15.312], [4.138, 10.436, 23.253], [4.86, 6.975, 18.059], [5.611, 10.437, 21.869], [2.803, 0.111, 19.452], [2.846, 8.693, 23.626], [8.131, 6.935, 21.674], [6.885, 8.593, 19.983], [9.777, 3.932, 18.861], [8.653, 5.039, 16.133], [8.134, 3.436, 21.675], [9.011, 9.084, 18.639], [4.139, 3.436, 23.256], [6.723, 5.189, 22.16], [7.686, 6.143, 17.687], [0.688, 5.279, 18.326], [5.606, 6.937, 21.866], [0.04, 1.686, 23.677], [0.039, 8.687, 23.679], [3.359, 2.674, 16.454], [10.049, 0.309, 13.118], [8.011, 3.206, 19.6], [1.632, 8.714, 19.992], [8.708, 1.434, 18.479], [2.885, 10.437, 21.668], [5.286, 8.685, 23.682], [4.073, 9.096, 19.393], [9.391, 3.436, 23.257], [3.741, 1.864, 18.561], [1.472, 5.191, 22.154], [6.856, 1.55, 20.127], [0.597, 8.472, 16.288], [1.339, 10.429, 18.033], [1.476, 1.688, 22.153], [0.355, 6.94, 21.864], [1.748, 5.104, 20.036], [6.726, 1.686, 22.162], [1.626, 1.79, 20.052], [7.909, 1.066, 14.773], [5.158, 10.353, 15.532], [8.108, 7.054, 19.481], [5.611, 3.437, 21.869], [4.354, 4.948, 19.471], [1.475, 8.689, 22.152], [0.36, 10.438, 21.863], [0.037, 5.188, 23.679], [5.284, 5.188, 23.682], [6.578, 3.311, 18.292], [3.019, 3.467, 19.615], [9.388, 6.937, 23.256], [8.137, 10.43, 21.676], [7.155, 5.232, 19.99], [10.075, 6.797, 19.097], [2.125, 6.951, 18.014], [7.42, 10.385, 19.065], [2.883, 3.439, 21.672], [9.393, 10.434, 23.255], [8.097, 5.189, 23.63], [8.1, 1.689, 23.631], [0.429, 8.57, 18.314], [2.843, 5.193, 23.625], [8.934, 5.614, 11.901], [6.417, 0.102, 17.311], [6.724, 8.687, 22.159], [2.879, 6.946, 21.67], [0.358, 3.439, 21.864], [2.847, 1.69, 23.625], [4.136, 6.938, 23.254], [5.287, 1.686, 23.682], [3.472, 7.213, 19.529], [4.265, 4.594, 16.66], [8.097, 8.686, 23.632], [5.802, 5.152, 17.938], [5.33, 4.297, 14.588], [9.708, 2.051, 14.477], [0.604, 5.026, 13.333], [3.798, 8.89, 15.602], [0.076, 5.666, 16.406], [6.615, 8.879, 14.613], [8.393, 6.838, 15.028], [6.838, 4.268, 16.008], [1.806, 10.073, 15.48], [2.208, 0.366, 13.259], [5.227, 2.272, 15.657], [6.684, 6.528, 13.091], [0.183, 1.981, 17.818], [3.671, 6.906, 16.234], [2.773, 3.619, 14.658], [9.224, 3.053, 16.419], [7.953, 10.036, 13.141], [0.25, 7.119, 14.708], [1.862, 3.569, 17.792], [7.219, 2.094, 16.573]]}, "structure_after_r2SCAN": {"cell_angstrom": [10.5, 10.5, 29.0], "elements": "O Si Si Si O O O Si O O O Si Si O Si O Si Si Si O Si O O Si O O O Si Si O O O O O Si O O Si O O Si O O O O Si O O Si O O O O Si O Si O O O Si Si O O Si O O O O O O O O Hf O O Hf O O O O Hf O O Hf Hf O Hf O O O Hf O Hf O O O O O Hf O Hf O O O Hf O O Hf O O Hf Hf O O Hf O O O O Hf Hf O O O O Hf O Hf O O Hf O O O Hf O O O Hf O Hf O O Hf Lu Lu O O O O O O Lu O O O Lu Lu O O Lu Lu O Lu", "tags": "11100011111001000110111001011001110001011000001100101011000001110010000121212211121221122211111221212111221211112122221122111122221211222222112111111111111111111111", "positions_angstrom": [[2.979, 4.692, 12.234], [4.054, 3.578, 11.621], [6.362, 7.449, 9.297], [1.159, 3.825, 6.106], [6.919, 7.622, 6.122], [6.469, 1.469, 6.344], [10.207, 3.943, 9.936], [9.576, 4.418, 12.74], [0.98, 8.576, 13.404], [7.556, 0.193, 11.302], [0.94, 1.513, 15.767], [8.874, 3.632, 6.432], [10.361, 4.846, 8.607], [4.809, 0.37, 13.587], [3.841, 4.795, 5.91], [1.033, 4.197, 7.693], [7.846, 0.888, 7.021], [7.159, 1.085, 10.053], [4.692, 9.996, 9.998], [4.77, 3.497, 5.511], [7.743, 6.714, 11.88], [9.99, 1.219, 10.073], [1.104, 10.024, 10.97], [8.081, 8.376, 7.006], [1.217, 0.791, 8.343], [8.886, 4.092, 14.138], [1.856, 8.238, 7.524], [2.142, 4.781, 13.61], [9.415, 2.641, 10.52], [8.982, 2.022, 6.725], [10.392, 9.069, 8.976], [5.386, 3.703, 12.474], [5.49, 8.593, 10.023], [8.548, 8.021, 12.345], [2.26, 1.358, 7.24], [3.602, 4.779, 7.509], [3.718, 9.927, 8.734], [0.443, 0.01, 9.55], [2.317, 4.683, 5.318], [7.813, 2.595, 10.292], [3.641, 0.622, 12.521], [7.567, 8.204, 8.565], [1.594, 2.268, 6.092], [10.159, 4.002, 5.48], [4.715, 6.122, 5.589], [6.066, 3.047, 6.394], [2.256, 6.127, 14.5], [5.544, 0.884, 9.889], [0.318, 7.854, 7.999], [0.245, 6.421, 8.773], [3.43, 2.082, 11.861], [8.157, 9.908, 6.465], [3.34, 0.526, 16.256], [4.162, 3.597, 8.452], [9.733, 2.899, 12.134], [6.715, 7.145, 14.5], [7.372, 3.883, 5.87], [3.384, 2.216, 8.053], [7.768, 0.681, 8.606], [3.17, 9.232, 7.357], [5.41, 7.195, 6.598], [4.091, 3.896, 10.026], [7.008, 6.541, 10.447], [0.893, 9.95, 12.572], [5.585, 6.609, 8.113], [2.811, 0.039, 6.464], [3.829, 10.036, 11.348], [9.612, 7.793, 6.879], [8.996, 4.578, 7.754], [4.389, 8.449, 6.666], [5.712, 3.369, 7.966], [5.5, 6.346, 15.247], [3.979, 10.294, 23.101], [4.717, 6.835, 17.951], [5.451, 10.296, 21.716], [2.666, -0.033, 19.304], [2.686, 8.552, 23.473], [7.971, 6.794, 21.522], [6.731, 8.459, 19.843], [9.657, 3.812, 18.751], [8.546, 4.907, 16.059], [7.974, 3.295, 21.523], [8.867, 8.936, 18.533], [3.979, 3.295, 23.104], [6.563, 5.048, 22.008], [7.535, 6.001, 17.562], [0.569, 5.154, 18.188], [5.446, 6.796, 21.714], [-0.12, 1.544, 23.524], [-0.121, 8.546, 23.526], [3.108, 2.504, 16.281], [10.064, 0.189, 13.156], [7.872, 3.073, 19.459], [1.447, 8.565, 19.852], [8.597, 1.288, 18.388], [2.725, 10.296, 21.515], [5.127, 8.544, 23.529], [3.893, 8.936, 19.27], [9.231, 3.295, 23.104], [3.614, 1.704, 18.537], [1.312, 5.049, 22.002], [6.699, 1.423, 19.98], [0.412, 8.369, 16.142], [1.186, 10.276, 17.876], [1.316, 1.547, 22.001], [0.195, 6.798, 21.711], [1.635, 5.016, 19.897], [6.566, 1.545, 22.009], [1.415, 1.645, 19.884], [7.94, 0.974, 14.694], [5.038, 10.224, 15.47], [7.962, 6.923, 19.344], [5.451, 3.296, 21.717], [4.219, 4.818, 19.351], [1.315, 8.548, 21.999], [0.2, 10.297, 21.71], [-0.123, 5.046, 23.526], [5.124, 5.046, 23.53], [6.461, 3.185, 18.143], [2.903, 3.334, 19.482], [9.229, 6.796, 23.104], [7.977, 10.289, 21.523], [7.005, 5.094, 19.854], [9.921, 6.651, 18.948], [1.979, 6.824, 17.854], [7.292, 10.252, 18.954], [2.723, 3.298, 21.52], [9.234, 10.293, 23.103], [7.937, 5.048, 23.477], [7.94, 1.548, 23.478], [0.266, 8.425, 18.176], [2.683, 5.051, 23.473], [8.817, 5.472, 11.849], [6.318, -0.029, 17.188], [6.564, 8.546, 22.007], [2.719, 6.805, 21.518], [0.198, 3.298, 21.711], [2.687, 1.548, 23.472], [3.976, 6.797, 23.102], [5.127, 1.545, 23.53], [3.302, 7.035, 19.398], [4.1, 4.426, 16.546], [7.937, 8.545, 23.48], [5.647, 5.012, 17.8], [5.184, 4.12, 14.52], [9.742, 1.996, 14.444], [0.554, 4.968, 13.164], [3.655, 8.766, 15.46], [-0.032, 5.537, 16.273], [6.53, 8.767, 14.574], [8.264, 6.697, 14.958], [6.752, 4.102, 15.845], [1.724, 9.952, 15.45], [2.187, 0.274, 13.258], [5.057, 2.122, 15.563], [6.573, 6.495, 12.998], [0.094, 1.86, 17.808], [3.545, 6.796, 16.114], [2.638, 3.506, 14.5], [9.141, 2.9, 16.355], [7.941, 9.936, 13.134], [0.086, 7.03, 14.55], [1.754, 3.453, 17.696], [7.114, 1.953, 16.439]]}, "run_times": ["melt and quench of 2 cells with the learned potential PET-MAD, 64 runs (164 atoms): 2,737 to 4,659 s each on 4 vCPUs (AMD EPYC, Intel Xeon).", "r²SCAN relaxation, 128 runs (164 atoms): 130 to 1,307 s each on 16 vCPUs (AMD EPYC, Intel Xeon).", "HSE06 single point, 4 runs (164 atoms): 473 to 563 s each on 16 vCPUs (AMD EPYC)."]}